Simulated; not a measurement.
{"formula": "Sc11Nb3O24", "space_group": "P1", "property": "point defect", "of": {"defect": "Zr on Sc's site", "site": ["Sc", "1a", 0.5118, 0.5088, 0.4986]}, "method": {"name": "r²SCAN supercell at one k-point, searched from several starting structures in PBEsol, corrected for its size, and set against HSE06's band edges", "program": "VASP 6.6.1, with our DFT code for the band edges and the permittivity, and pydefect 0.10.1 for the correction"}, "notes": ["Only the nearest neighbours are listed, so longer bonds may be left out. In such a compound of Nb, HSE06's gap may be too wide as well as too narrow, and the levels' depths err with it. The edges' error also passes into the formation energies of charged states, and of those with a shallow or localised carrier.", "The remaining notes are on the crystal's structure and ground state.", "In a wide-gap oxide of Ti, V, Nb, Ta, Mo or W, the gap in r²SCAN is typically 0 to 15% below the measured edge of absorption, by our tests."], "caution": "Some of these results are doubtful; see the notes after them.", "structure": {"cell": {"a": 6.071, "b": 6.115, "c": 23.563, "alpha": 92.93, "beta": 92.93, "gamma": 99.26}, "sites": [["Sc", "1a", 0, 0, 0], ["Sc", "1a", 0.0055, 0.8263, 0.1546], ["Sc", "1a", 0.0232, 0.6618, 0.3032], ["Sc", "1a", 0.0427, 0.3941, 0.5692], ["Sc", "1a", 0.0479, 0.1536, 0.8674], ["Sc", "1a", 0.2276, 0.7498, 0.687], ["Sc", "1a", 0.234, 0.5146, 0.9823], ["Sc", "1a", 0.2733, 0.8998, 0.5533], ["Sc", "1a", 0.2733, 0.4138, 0.1175], ["Sc", "1a", 0.3013, 0.6387, 0.8267], ["Sc", "1a", 0.477, 0.0064, 0.9364], ["Sc", "1a", 0.4869, 0.7766, 0.2312], ["Sc", "1a", 0.5118, 0.5088, 0.4986], ["Sc", "1a", 0.5145, 0.1569, 0.8043], ["Sc", "1a", 0.5517, 0.6571, 0.3664], ["Sc", "1a", 0.7315, 0.2608, 0.1857], ["Sc", "1a", 0.7381, 0.0229, 0.4815], ["Sc", "1a", 0.7719, 0.4114, 0.0548], ["Sc", "1a", 0.8048, 0.1451, 0.326], ["Sc", "1a", 0.8108, 0.91, 0.6149], ["Sc", "1a", 0.9805, 0.5099, 0.4354], ["Sc", "1a", 0.9827, 0.2716, 0.7312], ["Nb", "1a", 0.2561, 0.2452, 0.2491], ["Nb", "1a", 0.2724, 0.0849, 0.404], ["Nb", "1a", 0.5113, 0.3189, 0.6517], ["Nb", "1a", 0.5437, 0.8928, 0.0755], ["Nb", "1a", 0.7535, 0.7491, 0.7492], ["Nb", "1a", 0.7675, 0.5817, 0.9041], ["O", "1a", 0.0245, 0.6197, 0.7584], ["O", "1a", 0.0499, 0.5076, 0.8791], ["O", "1a", 0.0536, 0.7042, 0.608], ["O", "1a", 0.0845, 0.3039, 0.0453], ["O", "1a", 0.1282, 0.1694, 0.172], ["O", "1a", 0.1532, 0.1177, 0.3217], ["O", "1a", 0.1628, 0.7614, 0.3865], ["O", "1a", 0.1593, 0.8335, 0.2342], ["O", "1a", 0.1938, 0.6028, 0.5061], ["O", "1a", 0.2252, 0.2024, 0.946], ["O", "1a", 0.2327, 0.407, 0.6796], ["O", "1a", 0.2357, 0.3003, 0.7982], ["O", "1a", 0.2945, 0.865, 0.0103], ["O", "1a", 0.2966, 0.9541, 0.8564], ["O", "1a", 0.3054, 0.7625, 0.1238], ["O", "1a", 0.3386, 0.536, 0.2941], ["O", "1a", 0.3734, 0.4078, 0.4135], ["O", "1a", 0.388, 0.0683, 0.4811], ["O", "1a", 0.4028, 0.0089, 0.6422], ["O", "1a", 0.4027, 0.3687, 0.5769], ["O", "1a", 0.4438, 0.8414, 0.7572], ["O", "1a", 0.4663, 0.6496, 0.9218], ["O", "1a", 0.4731, 0.4564, 0.1962], ["O", "1a", 0.4883, 0.555, 0.0481], ["O", "1a", 0.5304, 0.1952, 0.1043], ["O", "1a", 0.5327, 0.1291, 0.2585], ["O", "1a", 0.5559, 0.0115, 0.3788], ["O", "1a", 0.5919, 0.8156, 0.5481], ["O", "1a", 0.6299, 0.6677, 0.6707], ["O", "1a", 0.6456, 0.3273, 0.7331], ["O", "1a", 0.6525, 0.6142, 0.822], ["O", "1a", 0.6539, 0.2591, 0.8876], ["O", "1a", 0.6823, 0.0989, 0.0081], ["O", "1a", 0.6976, 0.9175, 0.1693], ["O", "1a", 0.7291, 0.71, 0.446], ["O", "1a", 0.7413, 0.8057, 0.296], ["O", "1a", 0.791, 0.3635, 0.505], ["O", "1a", 0.8019, 0.4606, 0.3561], ["O", "1a", 0.8102, 0.2613, 0.632], ["O", "1a", 0.8316, 0.0376, 0.7946], ["O", "1a", 0.852, 0.8461, 0.0719], ["O", "1a", 0.8632, 0.9067, 0.9145], ["O", "1a", 0.8897, 0.568, 0.9808], ["O", "1a", 0.9134, 0.488, 0.1365], ["O", "1a", 0.9455, 0.3479, 0.2563], ["O", "1a", 0.9725, 0.1528, 0.421], ["O", "1a", 0.9734, 0.9499, 0.6994], ["O", "1a", 0.998, 0.0534, 0.5482]], "relaxed_in": "r²SCAN", "starting_structure": "a calculated one from the Materials Project"}, "values": {"host_band_gap_eV": 4.52, "stable_charges": [1], "further_charges_may_be_stable": true, "transition_levels": [], "formation_energy_with_fermi_level_at_valence_band_top_eV": {"+1": -3.85}, "formation_energy_with_fermi_level_in_mid_gap_eV": -1.58, "growth_for_these_energies": {"favours_the_defect": "most", "chemical_potentials_from_elements_at_0_K_eV": {"Zr": -3.4, "Sc": -3.78}, "in_equilibrium_with": ["the phases into which the crystal would decompose, in its place", "solid Sc₂O₃ from the Materials Project", "solid ScNbO₄ from the Materials Project", "solid ZrO₂ from the Materials Project", "solid ScNb₃O₆ from our own calculations"]}}, "ground_state": {"method": "r²SCAN", "program": "our DFT code", "energy_above_hull_meV_per_atom": 12, "magnetic_order": "none"}, "notes_on_the_results": {"notes": ["Charges from +1 to −1 were calculated, in a supercell of 228 atoms whose images lie 9.3 Å apart. There, at one mean-value k-point, away from Γ, VASP relaxed twelve defect structures with PBEsol, and then, with r²SCAN, the best at each charge that the defect held. A relaxation stops, often at its first step in the second functional, once it is predicted to gain under 4 meV more in the first or 8 meV in the second, and that gain is counted. One that runs out of steps may have up to 50 meV left. The size correction (after Kumagai and Oba) uses a static permittivity of 24 to 32 by axis. Of three sites it is on the one that is lowest at a charge of +1, by 0.13 and 0.29 eV in PBEsol. Its other charges were started only there, and on another site its levels may differ. Of the 22 sites that Sc has, only three were calculated.", "Aligned by the mean electrostatic potential, HSE06's valence-band top lies 0.66 eV below r²SCAN's, and its conduction-band bottom 0.42 eV above r²SCAN's, whose gap is 3.45 eV with the supercell's settings. Unless it is said below, a deep level stays put while those edges move, so its depth changes by that edge's shift.", "It isn't known whether the defect can turn negative.", "At a charge of +1, it has 7 O at 2.03 to 2.43 Å, where Sc had 6 O at 2.04 to 2.16 Å. At a charge of 0 the defect has the localised electron. 77% of its orbital is on one Nb. The Nb's 7 bonds to O, of 1.96 to 2.51 Å, change by between −0.03 and +0.09 Å.", "These energies put the crystal 12 meV per atom above its competing phases of other formulas, which is within the functional's error, so it is taken as level with them, which narrows the chemical potentials' range or fixes them.", "The following capture's numbers are only for information, and aren't settled, since the energy of one of its two charges isn't. At a charge of 0 the defect can capture a hole from the valence-band top, which frees 3.77 eV. The atoms then move, by 1.4 amu^½ Å in mass-weighted distance, and give 0.75 eV to phonons, so the emission peaks at 3.02 eV. Of that relaxation, 0.11 eV is the correction for the cell's size, mostly for the ions' polarisation beyond it. The motion and its forces are only those within the cell. By the forces that set off that motion, the phonons' mean energy is 81 meV, and so the Huang–Rhys factor is 9.3. That makes the band 0.58 eV wide at half its height in the cold, and 0.61 eV at 300 K. The two states' parabolas cross 3.0 eV up, which is the classical barrier to capture without light. Any error in HSE06's gap passes into these energies.", "Where Zr has a partly filled d or f shell, its levels are less sure, since r²SCAN misplaces such a shell. At a charge of −1 the extra electrons spread widely from each of the search's usual starting structures that settled in PBEsol, whose conduction band lies too low. A DX centre isn't ruled out.", "An electron traps itself beside it by 0.75 eV, and in the perfect crystal by 0.71 eV, so the defect hardly binds it, and the energy and levels at a charge of 0 aren't counted.", "These numbers aren't settled, and are only for information. With the Fermi level at the valence-band top, the formation energy came out at −0.08 eV at a charge of 0. A localised carrier's energy is from an orbital of the distorted cell without it, and moves with its band edge from r²SCAN to HSE06. Counted from the valence-band top, the runs put the level (+1/0) at 3.77 eV.", "O₂ is taken as no richer than at 1000 K and 1 bar, and all else is at 0 K. With the Fermi level less than 3.85 eV above the valence-band top its energy is below zero, so it would form until it had pushed the Fermi level back.", "Another form of this crystal is 4 meV per atom lower, so this one may be unstable to a distortion that this supercell can't hold."], "on_the_method": {"known_error": "Twenty donors' levels were 0.15 eV from measured ones on average, but the seven deeper than 0.1 eV were 0.4 off and the worst 1.4; formation energies were 0.5 eV off for Schottky and Frenkel pairs, nearly all in halides, and a like calculation of neutral oxygen vacancies was 0.8 eV off."}}, "run_times": {"this_property": ["Our DFT code, r²SCAN single point (76 atoms, 16 k-points): 23 s on 16 vCPUs (AMD EPYC).", "Our DFT code, HSE06 single point with band energies (76 atoms, 9 k-points, bands at 4 k-points): 12 min on 32 vCPUs (AMD EPYC).", "Our DFT code, r²SCAN single point with band energies (76 atoms, 30 k-points, bands at 4 k-points): 50 s on 16 vCPUs (AMD EPYC).", "Our DFT code, r²SCAN DFPT Γ-point phonons, permittivity and Born charges with their ground state (76 atoms, 16 k-points, further k-points of its own for the field's response): 90 min on 16 vCPUs (AMD EPYC).", "pydefect, finite-size charge corrections, 18 runs: 3 to 6 s each on 4 vCPUs, summing to 70 s.", "Its runs, timed or not, include those on the perfect crystal, and any on an element, but not those behind its hull of competing phases."]}}